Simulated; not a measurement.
{"formula": "SrGe2B2O8", "space_group": "Pnma", "property": "phonon spectrum", "method": {"name": "harmonic phonons by finite displacements in r²SCAN", "program": "The DFT code for the forces and phonopy 4.13 for the interpolation, with our own scripts for the force constants and sums", "known_error": "In our tests of r²SCAN on insulators without moments, the highest optical frequency at Γ, without any longitudinal shift, was typically 1.3% from the measured one (91 crystals) and the entropy at 298 K 1.2% (62), with nine in ten within about 6 and 4%, but one soft polar mode was 30% too low."}, "notes": ["The force constants are from frozen waves at 8 distinct wavevectors, on a superlattice that is at least 16 Å across.", "The LO–TO splitting is from Born charges and ε∞ found by perturbation theory with r²SCAN.", "The optical frequencies at Γ are without the shift of the longitudinal modes.", "The sums over the modes are given whether or not the crystal survives to each temperature, and leave out anharmonicity and thermal expansion.", "An instability between the calculated wavevectors could be missed, as could a weak one to a uniform strain.", "The Debye temperature is that of a Debye spectrum with the same mean frequency, and can lie far from the usual one, which rests on the sound waves.", "The dispersion's lines are in the reciprocal axes of the conventional cell, and run from Γ up to the wave that doubles the primitive cell. A point with * is interpolated, which is least sure for the lowest branches, and can make a real mode imaginary. At ζ = 0 the longitudinal modes have their shift for that direction. Only the lowest and the highest modes are listed, and … stands for the rest.", "Wavevectors q are in the reciprocal axes of the conventional cell.", "The remaining notes are on the crystal's structure and ground state.", "The gap in r²SCAN is typically 20 to 30% too narrow, by our tests."], "structure": {"cell": {"a": 8.271, "b": 8.116, "c": 9.175}, "sites": [["Sr", "4c", 0.1117, 0.25, 0.0702], ["Ge", "8d", 0.052, 0.0528, 0.6898], ["B", "8d", 0.2408, 0.0859, 0.4183], ["O", "4c", 0.3075, 0.25, 0.4357], ["O", "4c", 0.4697, 0.25, 0.8288], ["O", "8d", 0.108, 0.0862, 0.3145], ["O", "8d", 0.1246, 0.0267, 0.8674], ["O", "8d", 0.1951, 0.0038, 0.558]], "relaxed_in": "r²SCAN", "starting_structure": "a measured one from the Crystallography Open Database"}, "values": {"has_imaginary_modes": false, "highest_frequency_cm-1": 1138, "optical_frequencies_at_gamma_cm-1": [72, 74, 90, 92, 98, 99, 102, 105, 106, 112, 121, 124, 128, 128, 129, 132, 141, 144, 145, 146, 146, 147, 150, 160, 164, 167, 170, 172, 180, 181, 196, 197, 208, 212, 212, 214, 220, 226, 232, 232, 236, 236, 243, 243, 244, 246, 252, 258, 266, 269, 271, 273, 274, 278, 278, 283, 287, 295, 300, 304, 327, 346, 362, 368, 371, 374, 383, 384, 384, 414, 425, 437, 451, 461, 472, 475, 478, 489, 493, 501, 507, 519, 526, 529, 529, 554, 555, 573, 574, 575, 576, 580, 581, 603, 610, 617, 624, 635, 641, 644, 654, 706, 708, 725, 731, 732, 737, 741, 750, 780, 796, 798, 804, 812, 816, 824, 825, 827, 842, 845, 855, 862, 868, 875, 877, 881, 887, 889, 899, 901, 909, 912, 913, 915, 920, 923, 927, 930, 977, 978, 1012, 1028, 1030, 1031, 1049, 1050, 1050, 1051, 1070, 1073, 1081, 1083, 1116], "highest_longitudinal_frequency_at_gamma_cm-1": 1138, "frequencies_at_zone_boundary_cm-1": {"q = (0, 1/2, 0)": [58, 58, 72, 72, 82, 82, 88, 88, 107, 107, 107, 107, 114, 114, 128, 128, 130, 130, 135, 135, 144, 144, 150, 150, 152, 152, 160, 160, 164, 164, 186, 186, 193, 193, 193, 193, 199, 199, 204, 204, 217, 217, 233, 233, 238, 238, 256, 256, 257, 257, 263, 263, 267, 267, 273, 273, 280, 280, 294, 294, 306, 306, 328, 328, 346, 346, 362, 362, 382, 382, 398, 398, 424, 424, 433, 433, 467, 467, 474, 474, 496, 496, 500, 500, 520, 520, 521, 521, 560, 560, 563, 563, 587, 587, 588, 588, 605, 605, 607, 607, 648, 648, 660, 660, 716, 716, 717, 717, 738, 738, 743, 743, 795, 795, 816, 816, 820, 820, 821, 821, 846, 846, 855, 855, 864, 864, 871, 871, 882, 882, 887, 887, 908, 908, 913, 913, 918, 918, 919, 919, 978, 978, 994, 994, 1036, 1036, 1046, 1046, 1057, 1057, 1070, 1070, 1094, 1094, 1097, 1097], "q = (0, 0, 1/2)": [62, 62, 64, 64, 83, 83, 99, 99, 107, 107, 110, 110, 114, 114, 121, 121, 126, 126, 129, 129, 145, 145, 148, 148, 155, 155, 163, 163, 174, 174, 176, 176, 187, 187, 198, 198, 202, 202, 217, 217, 225, 225, 228, 228, 247, 247, 247, 247, 256, 256, 262, 262, 264, 264, 267, 267, 276, 276, 300, 300, 301, 301, 321, 321, 350, 350, 374, 374, 376, 376, 393, 393, 416, 416, 444, 444, 468, 468, 477, 477, 498, 498, 512, 512, 517, 517, 522, 522, 561, 561, 566, 566, 573, 573, 580, 580, 609, 609, 625, 625, 635, 635, 650, 650, 719, 719, 722, 722, 735, 735, 742, 742, 787, 787, 803, 803, 820, 820, 832, 832, 833, 833, 863, 863, 875, 875, 877, 877, 882, 882, 904, 904, 908, 908, 913, 913, 918, 918, 926, 926, 962, 962, 993, 993, 1029, 1029, 1046, 1046, 1049, 1049, 1069, 1069, 1077, 1077, 1122, 1122], "q = (1/2, 0, 0)": [65, 65, 72, 72, 74, 74, 88, 88, 104, 104, 107, 107, 123, 123, 125, 125, 131, 131, 136, 136, 142, 142, 143, 143, 148, 148, 148, 148, 165, 165, 167, 167, 198, 198, 202, 202, 213, 213, 221, 221, 222, 222, 231, 231, 236, 236, 249, 249, 259, 259, 262, 262, 266, 266, 271, 271, 284, 284, 301, 301, 305, 305, 311, 311, 358, 358, 372, 372, 375, 375, 384, 384, 420, 420, 440, 440, 471, 471, 480, 480, 493, 493, 499, 499, 522, 522, 529, 529, 554, 554, 574, 574, 579, 579, 579, 579, 614, 614, 622, 622, 639, 639, 647, 647, 707, 707, 728, 728, 734, 734, 747, 747, 791, 791, 798, 798, 811, 811, 824, 824, 838, 838, 861, 861, 864, 864, 875, 875, 884, 884, 903, 903, 908, 908, 914, 914, 918, 918, 923, 923, 978, 978, 992, 992, 1032, 1032, 1034, 1034, 1048, 1048, 1065, 1065, 1083, 1083, 1129, 1129], "q = (0, 1/2, 1/2)": [78, 78, 82, 82, 87, 87, 97, 97, 106, 106, 107, 107, 114, 114, 115, 115, 132, 132, 138, 138, 143, 143, 154, 154, 159, 159, 162, 162, 167, 167, 172, 172, 186, 186, 189, 189, 208, 208, 213, 213, 218, 218, 229, 229, 232, 232, 233, 233, 254, 254, 263, 263, 278, 278, 286, 286, 289, 289, 295, 295, 300, 300, 324, 324, 352, 352, 365, 365, 368, 368, 405, 405, 422, 422, 433, 433, 470, 470, 471, 471, 498, 498, 498, 498, 521, 521, 524, 524, 555, 555, 556, 556, 586, 586, 589, 589, 604, 604, 611, 611, 646, 646, 658, 658, 721, 721, 727, 727, 734, 734, 735, 735, 797, 797, 816, 816, 824, 824, 824, 824, 849, 849, 853, 853, 863, 863, 875, 875, 882, 882, 886, 886, 906, 906, 911, 911, 918, 918, 920, 920, 980, 980, 990, 990, 1022, 1022, 1037, 1037, 1071, 1071, 1076, 1076, 1086, 1086, 1103, 1103], "q = (1/2, 0, 1/2)": [78, 78, 79, 79, 80, 80, 93, 93, 98, 98, 100, 100, 121, 121, 123, 123, 131, 131, 140, 140, 143, 143, 146, 146, 151, 151, 158, 158, 165, 165, 176, 176, 178, 178, 190, 190, 211, 211, 222, 222, 225, 225, 237, 237, 239, 239, 252, 252, 256, 256, 258, 258, 267, 267, 269, 269, 287, 287, 291, 291, 292, 292, 322, 322, 358, 358, 371, 371, 382, 382, 386, 386, 422, 422, 434, 434, 473, 473, 478, 478, 498, 498, 514, 514, 515, 515, 519, 519, 560, 560, 565, 565, 575, 575, 578, 578, 615, 615, 625, 625, 638, 638, 647, 647, 720, 720, 722, 722, 736, 736, 742, 742, 792, 792, 796, 796, 822, 822, 831, 831, 833, 833, 860, 860, 877, 877, 879, 879, 882, 882, 904, 904, 905, 905, 912, 912, 916, 916, 918, 918, 966, 966, 993, 993, 1025, 1025, 1035, 1035, 1056, 1056, 1062, 1062, 1087, 1087, 1127, 1127], "q = (1/2, 1/2, 1/2)": [80, 80, 80, 80, 95, 95, 95, 95, 108, 108, 108, 108, 117, 117, 117, 117, 127, 127, 127, 127, 141, 141, 141, 141, 160, 160, 160, 160, 178, 178, 178, 178, 190, 190, 190, 190, 208, 208, 208, 208, 224, 224, 224, 224, 231, 231, 231, 231, 258, 258, 258, 258, 274, 274, 274, 274, 298, 298, 298, 298, 317, 317, 317, 317, 360, 360, 360, 360, 382, 382, 382, 382, 427, 427, 427, 427, 472, 472, 472, 472, 498, 498, 498, 498, 522, 522, 522, 522, 556, 556, 556, 556, 589, 589, 589, 589, 608, 608, 608, 608, 653, 653, 653, 653, 725, 725, 725, 725, 734, 734, 734, 734, 806, 806, 806, 806, 822, 822, 822, 822, 850, 850, 850, 850, 871, 871, 871, 871, 883, 883, 883, 883, 908, 908, 908, 908, 918, 918, 918, 918, 987, 987, 987, 987, 1031, 1031, 1031, 1031, 1058, 1058, 1058, 1058, 1106, 1106, 1106, 1106], "q = (1/2, 1/2, 0)": [80, 80, 80, 80, 90, 90, 90, 90, 102, 102, 102, 102, 120, 120, 120, 120, 128, 128, 128, 128, 144, 144, 144, 144, 162, 162, 162, 162, 170, 170, 170, 170, 186, 186, 186, 186, 214, 214, 214, 214, 222, 222, 222, 222, 244, 244, 244, 244, 257, 257, 257, 257, 279, 279, 279, 279, 294, 294, 294, 294, 309, 309, 309, 309, 366, 366, 366, 366, 378, 378, 378, 378, 427, 427, 427, 427, 472, 472, 472, 472, 497, 497, 497, 497, 519, 519, 519, 519, 562, 562, 562, 562, 590, 590, 590, 590, 605, 605, 605, 605, 655, 655, 655, 655, 717, 717, 717, 717, 741, 741, 741, 741, 805, 805, 805, 805, 817, 817, 817, 817, 854, 854, 854, 854, 863, 863, 863, 863, 887, 887, 887, 887, 909, 909, 909, 909, 919, 919, 919, 919, 990, 990, 990, 990, 1034, 1034, 1034, 1034, 1058, 1058, 1058, 1058, 1103, 1103, 1103, 1103]}, "dispersion_cm-1": {"(ζ, 0, 0)": {"ζ = 0": [0, 0, 0, 72, 74, 90, 92, 99, 99, 102, 105, 106, 112, 121, 124, 128, 128, "…", 1070, 1073, 1081, 1116, 1138], "ζ = 1/4*": [33, 40, 51, 78, 80, 82, 83, 93, 98, 107, 111, 112, 114, 116, 126, "…", 1071, 1077, 1083, 1121, 1135], "ζ = 1/2": [65, 65, 72, 72, 74, 74, 88, 88, 104, 104, 107, 107, 123, 123, 125, 125, 131, 131, 136, 136, 142, 142, 143, 143, 147, 147, 148, 148, 165, 165, "…", 1034, 1034, 1048, 1048, 1065, 1065, 1083, 1083, 1129, 1129]}, "(0, ζ, 0)": {"ζ = 0": [0, 0, 0, 72, 77, 90, 92, 98, 99, 102, 105, 106, 112, 121, 124, 128, 128, "…", 1073, 1081, 1083, 1113, 1116], "ζ = 1/4*": [33, 37, 64, 70, 88, 90, 90, 96, 101, 103, 104, 108, 111, 116, 118, "…", 1075, 1083, 1084, 1108, 1109], "ζ = 1/2": [58, 58, 72, 72, 82, 82, 88, 88, 107, 107, 107, 107, 114, 114, 128, 128, 130, 130, 135, 135, 144, 144, 150, 150, 152, 152, 160, 160, 164, 164, "…", 1046, 1046, 1057, 1057, 1070, 1070, 1094, 1094, 1097, 1097]}, "(0, 0, ζ)": {"ζ = 0": [0, 0, 0, 72, 74, 90, 92, 98, 99, 102, 105, 106, 112, 121, 124, 128, 128, "…", 1070, 1073, 1083, 1116, 1126], "ζ = 1/4*": [32, 35, 58, 76, 84, 86, 88, 94, 100, 104, 106, 108, 109, 119, 124, "…", 1072, 1072, 1081, 1118, 1125], "ζ = 1/2": [62, 62, 64, 64, 83, 83, 99, 99, 107, 107, 110, 110, 114, 114, 121, 121, 126, 126, 129, 129, 145, 145, 148, 148, 155, 155, 163, 163, 174, 174, "…", 1046, 1046, 1049, 1049, 1069, 1069, 1077, 1077, 1122, 1122]}}, "density_of_states": {"bin_width_cm-1": 100, "percent_of_modes": [5, 17, 16, 7, 7, 9, 5, 6, 11, 8, 7, 1]}, "mean_frequency_cm-1": 507, "mean_frequency_by_element_cm-1": {"Sr": 132, "Ge": 312, "B": 814, "O": 525}, "debye_temperature_of_the_mean_frequency_K": 972, "widest_gap_cm-1": 45, "branch_groups": [{"branches": 64, "range_cm-1": [0, 331], "kinetic_energy_percent": {"O": 50, "Ge": 28, "Sr": 19}}, {"branches": 8, "range_cm-1": [342, 405], "kinetic_energy_percent": {"O": 87}}, {"branches": 4, "range_cm-1": [414, 451], "kinetic_energy_percent": {"O": 90}}, {"branches": 4, "range_cm-1": [461, 480], "kinetic_energy_percent": {"O": 84, "Ge": 11}}, {"branches": 8, "range_cm-1": [489, 530], "kinetic_energy_percent": {"O": 80, "Ge": 17}}, {"branches": 8, "range_cm-1": [552, 592], "kinetic_energy_percent": {"O": 88}}, {"branches": 4, "range_cm-1": [601, 625], "kinetic_energy_percent": {"O": 86}}, {"branches": 4, "range_cm-1": [635, 661], "kinetic_energy_percent": {"O": 63, "B": 30}}, {"branches": 8, "range_cm-1": [706, 750], "kinetic_energy_percent": {"O": 62, "B": 25, "Ge": 13}}, {"branches": 28, "range_cm-1": [780, 930], "kinetic_energy_percent": {"O": 62, "B": 33}}, {"branches": 4, "range_cm-1": [941, 1012], "kinetic_energy_percent": {"O": 57, "B": 41}}, {"branches": 12, "range_cm-1": [1022, 1138], "kinetic_energy_percent": {"B": 50, "O": 49}}], "zero_point_energy_meV_per_atom": 94.2, "vibrational_free_energy_meV_per_atom": {"50 K": 94, "100 K": 93, "200 K": 86, "298 K": 73, "600 K": 3, "1000 K": -141}, "vibrational_entropy_J_per_K_mol_atoms": {"50 K": 1.0, "100 K": 3.8, "200 K": 10.0, "298 K": 15.4, "600 K": 28.5, "1000 K": 40.1}, "isochoric_heat_capacity_J_per_K_mol_atoms": {"50 K": 2.3, "100 K": 6.2, "200 K": 11.7, "298 K": 15.6, "600 K": 21.4, "1000 K": 23.5}, "isochoric_specific_heat_at_298_K_J_per_g_K": 0.531, "mean_on_site_force_constant_N_per_m": {"Sr": 108, "Ge": 625, "B": 464, "O": 341}, "rms_displacement_along_one_axis_at_298_K_Å": {"Sr": 0.083, "Ge": 0.063, "B": 0.073, "O": 0.092}, "rms_displacement_along_one_axis_at_0_K_Å": {"Sr": 0.041, "Ge": 0.034, "B": 0.051, "O": 0.057}, "rms_displacement_by_axis_at_298_K_Å": {"Sr": {"a": 0.091, "b": 0.08, "c": 0.079}, "Ge": {"a": 0.068, "b": 0.063, "c": 0.059}, "B": {"a": 0.074, "b": 0.073, "c": 0.073}, "O": {"a": 0.093, "b": 0.089, "c": 0.094}}}, "ground_state": {"method": "r²SCAN", "program": "dft", "energy_above_hull_meV_per_atom": 6, "magnetic_order": "none"}, "notes_on_the_results": {"notes": ["The zone's boundary is listed only where a wave doubles the cell. The softest mode there has 40% of its kinetic energy on O, 31% on Ge and 24% on Sr, and moves the atoms mostly along a. O moves furthest."]}, "run_times": {"this_property": ["r²SCAN single point (52 atoms, 16 k-points): 39 s on 4 vCPUs (AMD EPYC).", "r²SCAN single point, 187 runs: from 9 s (52 atoms, 16 k-points) to 39 s (104 atoms, 8 k-points) on 16 vCPUs (AMD EPYC), summing to 79 min.", "r²SCAN DFPT permittivity and Born charges with their ground state (52 atoms, 3×3×3 k-mesh, further k-points of its own for the field's response): 41 s on 16 vCPUs (AMD EPYC).", "phonopy, phonon spectrum and thermal properties from given force constants (52 atoms): 14 s on 4 vCPUs (AMD EPYC).", "phonopy, phonon density of states from given force constants (52 atoms): 5 s on 4 vCPUs (AMD EPYC).", "phonopy, phonon dispersion from given force constants (52 atoms): 3 s on 4 vCPUs (AMD EPYC).", "Together these used 21 vCPU-hours."]}}